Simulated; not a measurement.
{"formula": "Ce4CBr4Cl", "space_group": "C2/m", "property": "relaxed structure and formation energy", "method": {"name": "r²SCAN+U (U = 1 eV on Ce)", "program": "dft", "known_error": "On oxides and halides of Ce and uranium in our tests, it missed measured formation enthalpies by 0.04 eV per atom on average."}, "notes": ["A learned potential took the relaxation's first steps, and DFT finished it. No distortion of lower symmetry was looked for, except any that an order of spins or orbitals brings, so the crystal may be unstable against one.", "The hull is built from a list of measured and predicted phases of these elements, in the same method. Most of those were relaxed by a learned potential and then loosely by DFT, which in a few left the potential's cell as it was.", "The energies of the metals with a U, and of O₂, F₂ and Cl₂, each have a shift that is fitted to measured formation enthalpies.", "The states at the Fermi level are averaged over about 0.1 eV.", "A label such as Ce1 counts that element's sites, in the structure's order.", "Our list of phases has no other structure of this formula, so none was compared.", "The electrons with a U may settle in several states, and this is the lowest that a search found in this cell. The moment on Ce is the spin alone, without the orbital moment, which opposes the spin and is usually larger.", "r²SCAN+U can choose the wrong magnetic order, or give one to a crystal that really has none."], "caution": "Some of these results are doubtful; see the notes after them.", "structure": {"cell": {"a": 18.346, "b": 3.956, "c": 8.228, "beta": 103.62}, "sites": [["Ce", "4i", 0.1426, 0, 0.0805], ["Ce", "4i", 0.4981, 0, 0.2142], ["C", "2a", 0, 0, 0], ["Br", "4i", 0.3274, 0, 0.1791], ["Br", "4i", 0.3357, 0, 0.6392], ["Cl", "2c", 0, 0, 0.5]], "relaxed_in": "r²SCAN+U (U = 1 eV on Ce)", "before_relaxation": {"source": "a calculated one from the Open Quantum Materials Database", "space_group": "C2/m", "cell": {"a": 18.725, "b": 3.999, "c": 8.337, "beta": 104}, "sites": [["Ce", "4i", 0.142, 0, 0.0818], ["Ce", "4i", 0.4988, 0, 0.215], ["C", "2a", 0, 0, 0], ["Br", "4i", 0.3296, 0, 0.1738], ["Br", "4i", 0.3357, 0, 0.6402], ["Cl", "2c", 0, 0, 0.5]]}}, "values": {"formation_energy_eV_per_atom": -1.768, "energy_above_hull_meV_per_atom": 5, "band_gap_eV": 0.0, "states_at_fermi_level_per_eV_per_atom": 0.28, "unenhanced_sommerfeld_coefficient_mJ_per_K2_per_mol_of_atoms": 0.65, "density_g_per_cm3": 5.31, "volume_Å3_per_atom": 29.02, "magnetic_order": "ferrimagnetic", "kind_of_order_is_decided_in_this_method": false, "net_moment_μB_per_formula_unit": 0.63, "dimensions_of_bonding": 3, "is_polar": false, "nearest_neighbours_Å": {"Ce–C": 2.54, "Ce–Br": 2.99, "Ce–Cl": 3.07}, "neighbours": {"Ce1": "1 C at 2.54 Å, 5 Br (2 at 2.99, 2 at 3.05 and 1 at 3.30 Å) and 6 Ce (4 at 3.68 and 2 at 3.96 Å) [CeCBr₅ octahedron, uneven bonds, angles 80 to 99°]", "Ce2": "2 C at 2.65 Å (96° apart), 2 Br at 3.00 and 3.08 Å, 2 Cl at 3.07 Å and 5 Ce (1 at 3.54 and 4 at 3.68 Å) [CeC₂Br₂Cl₂ octahedron, angles 80 to 96°]", "C": "6 Ce (2 at 2.54 and 4 at 2.65 Å)", "Br1": "4 Ce (2 at 3.05, 1 at 3.08 and 1 at 3.30 Å)", "Br2": "3 Ce (2 at 2.99 and 1 at 3.00 Å)", "Cl": "4 Ce at 3.07 Å"}, "lowest_mixture_of_other_formulas": [{"formula": "Ce4CBr5", "space_group": "C2/m", "share_of_atoms": 0.8, "formation_energy_eV_per_atom": -1.714, "structure_is_from": "OQMD"}, {"formula": "Ce3CCl5", "space_group": "C2/c", "share_of_atoms": 0.18, "formation_energy_eV_per_atom": -2.229, "structure_is_from": "the Materials Project"}, {"formula": "Ce", "share_of_atoms": 0.02}], "energy_above_that_mixture_meV_per_atom": 5}, "notes_on_the_results": {"notes": ["Through its 1 C and 5 Br, Ce1 shares edges with 8 Ce, and corners with 2 Ce (Ce–C/Br–Ce 171 to 180°). Through its 2 C, 2 Br and 2 Cl, Ce2 shares edges with 8 Ce, and corners with 5 Ce (Ce–C/Cl/Br–Ce 171 to 180°).", "The formation energy is relative to Ce's fitted energy, graphite, solid Br₂ and Cl₂'s fitted energy.", "The lowest calculated mixture of competing phases rests on the fitted energy of Ce, with which that metal's compounds are usually off by 0.1 eV for each of its atoms, and seldom by over 0.3. Alloys and other metal-rich compounds of Ce are left out in r²SCAN+U, and one of them might lower the mixture.", "The magnetic order is undecided, since the lowest states are too close to rank with confidence.", "Occupations of the f shells' natural orbitals, out of 1 for each spin, with U = 1 eV on Ce: Ce1, majority 0.99, 0.04, 0.03, 0.01 × 4 and minority 0.01 × 6, 0.00; Ce2, majority 0.97, 0.03, 0.02 × 2, 0.01 × 2, 0.00 and minority 0.02, 0.01 × 6.", "Its electrons could fill whole bands, but these overlap the next by at least 0.71 eV.", "The crystal comes out as a metal with its U, which suits insulators: a U favours moments, and an order of charges or orbitals that would open a gap can be missed."]}, "run_times": {"relaxation_and_ground_state": ["The learned potential PET-MAD, first guess at the structure, which DFT may not use (10 atoms): 16 s on 4 vCPUs (AMD EPYC).", "r²SCAN+U single point, 12 runs (10 atoms): from 15 s (25 k-points, spin-polarised, light settings) to 4.5 min (36 k-points, spin-polarised) on 4 vCPUs, summing to 15 min.", "r²SCAN+U single point, 24 runs (spin-polarised): from 34 s (20 atoms, 40 k-points, light settings) to 9.5 min (20 atoms, 196 k-points) on 16 vCPUs, summing to 56 min.", "r²SCAN+U search for the lowest filling of the orbitals, 2 runs (10 atoms, 10 k-points, spin-polarised, light settings): 12 s to 4.9 min each on 4 vCPUs (AMD EPYC).", "r²SCAN+U relaxation, 5 runs (spin-polarised): from 4.5 min (10 atoms, 144 k-points, 6 steps) to 13 min (10 atoms, 392 k-points, 5 steps) on 16 vCPUs, summing to 42 min.", "r²SCAN+U single point with band energies, 3 runs (10 atoms, 392 k-points, spin-polarised): from 80 s (bands at 225 k-points) to 3.6 min (bands at 31 k-points) on 16 vCPUs, summing to 7.8 min.", "Together these used 30 vCPU-hours."]}}